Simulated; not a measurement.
{"material": "ZrBi on Ge(110)", "family": "metallic compounds on silicon and germanium", "design": {"semiconductor": "Ge", "face": "(110)", "contact": "ZrBi"}, "name": "ZrBi on Ge(110)", "semiconductor": "Ge", "semiconductor_face": "(110)", "contact": "ZrBi", "contact_structure": "relaxed from COD 8100032", "contact_space_group": "Cmcm", "spin": "none, so any magnetic order is left out", "terminating_element": null, "segregated_element": null, "method": "Periodic cells of alternating semiconductor and contact, each with two interfaces and its own orientation of the contact, which takes the strain. The learned potential PET-MAD chose each cell's endings and arrangement. Our DFT code then relaxed all but the semiconductor's middle in r²SCAN (PAW, 480 eV). A barrier joins r²SCAN's Fermi level to the bulk's HSE06 band edges through the electrostatic potential in that middle, with spin–orbit coupling in the valence edge. It and the interface energy are means of the cell's two interfaces. The interface energy is against the bulk semiconductor and the strained contact, whose strain energy is the learned potential's, at the chemical potentials given, which are in the middle of any range that is left free, and against the pure element for any added atoms. That with no reservoir has each cell at the potentials that favour it least, of those that the two crystals allow. A relaxation has settled once its forces are under 0.12 eV/Å and the next step promises under 0.03 eV, or once they are under 0.35 eV/Å and two steps have gained under 0.03 eV.", "check_against_measurements": {"summary": "This method failed its comparison with measurements on such contacts. Against published barriers of 12 compound contacts on Si and Ge, half of them sputtered nitrides and most with one reading, it was 0.30 eV off (root mean square). The difference between two contacts was 0.36 eV off, which is worse than the 0.26 eV of predicting none, and had the right sign in only 7 of 18 pairs that differ by 0.2 eV or more. Three of the nitrides, including the worst miss, had an amorphous layer at the interface, which the calculation lacks, but it fails without them too. SiGe and interface energies are unchecked. So these values are this method's, and aren't known to be a real contact's.", "properties": {}}, "known_limit": "In the comparison with measurements, six of the seven contacts on Ge whose electron barriers were calculated under 0.35 eV measure 0.49 to 0.60 eV. So a low calculated electron barrier on Ge, or a high one for holes, is probably not a real contact's.", "notes": ["every interface is clean and at 0 K; the search lets the outer 3 to 4 Å of each crystal mix, which for a reactive metal can take up most or all of the contact, as that may be only 11 Å thick", "the search is short and can miss the lowest arrangement, and the barriers have no image lowering or band bending", "the k-mesh is shifted to leave out the zone's centre, so states at a band's very edge aren't sampled; a negative barrier means that the Fermi level lies in the band, and its size is rough", "VASP supplied the band edges' small steps from the k-mesh to the true extrema, and the spin–orbit shift"], "caution": "Some of these results are doubtful; see the notes after them.", "electron_barrier_eV": 0.32, "hole_barrier_eV": 0.33, "hse06_band_gap_eV": 0.65, "interface_energy_J_per_m2": 0.12, "interface_energy_with_no_reservoir_J_per_m2": 0.59, "values_are": "means over the cells", "cells_without_a_result": 0, "barrier_standard_error_eV": 0.14, "barrier_standard_error_is": "from the 0.14 eV by which such a contact's cells usually scatter", "chemical_potentials_against_the_elements_eV": {"Ge": 0.0, "Zr": -0.48, "Bi": -0.48}, "cells": [{"contact_face": "(001)", "contact_strains_percent": [4.7, 3.2], "area_angstrom2": 91.1, "formula": "Bi16Ge102Zr27", "electron_barrier_eV": 0.32, "hole_barrier_eV": 0.33, "interface_energy_J_per_m2": 0.12, "rough_electron_barriers_at_the_semiconductors_upper_and_lower_faces_from_the_field_in_its_middle_eV": [0.39, 0.25], "depth_of_the_deepest_atom_whose_bonding_differs_from_the_bulks_angstrom": 4.0, "k_mesh": [4, 2, 1], "largest_force_eV_per_angstrom": 0.029, "relaxation_settled": true, "thickest_mixed_layer_angstrom": 4.3, "contact_atoms": 43, "contact_atoms_over_3.6_angstrom_from_the_semiconductors": 16, "structure_from_the_learned_potential": {"lattice_angstrom": [[8.027, 0.0, 0.0], [0.0, 11.351, 0.0], [0.231, -3.249, 36.606]], "species": ["Bi", "Bi", "Bi", "Zr", "Zr", "Bi", "Zr", "Zr", "Ge", "Ge", "Zr", "Zr", "Ge", "Ge", "Zr", "Zr", "Ge", "Ge", "Zr", "Ge", "Ge", "Ge", "Ge", "Ge", "Ge", "Ge", "Ge", "Ge", "Zr", "Ge", "Ge", "Ge", "Ge", "Ge", "Ge", "Ge", "Ge", "Ge", "Ge", "Ge", "Ge", "Ge", "Ge", "Ge", "Ge", "Ge", "Ge", "Ge", "Ge", "Ge", "Ge", "Ge", "Ge", "Ge", "Ge", "Ge", "Ge", "Ge", "Ge", "Ge", "Ge", "Ge", "Ge", "Ge", "Ge", "Ge", "Ge", "Ge", "Ge", "Ge", "Ge", "Ge", "Ge", "Ge", "Ge", "Ge", "Ge", "Ge", "Ge", "Ge", "Ge", "Ge", "Ge", "Ge", "Ge", "Ge", "Ge", "Ge", "Ge", "Ge", "Ge", "Ge", "Ge", "Ge", "Ge", "Ge", "Ge", "Ge", "Ge", "Ge", "Ge", "Ge", "Ge", "Ge", "Ge", "Ge", "Ge", "Ge", "Ge", "Zr", "Ge", "Ge", "Ge", "Zr", "Zr", "Ge", "Ge", "Ge", "Zr", "Zr", "Ge", "Zr", "Zr", "Zr", "Zr", "Bi", "Bi", "Bi", "Bi", "Zr", "Zr", "Zr", "Zr", "Bi", "Bi", "Bi", "Bi", "Bi", "Bi", "Bi", "Bi", "Zr", "Zr", "Zr", "Zr"], "cartesian_positions_angstrom": [[6.101, 10.14, -15.236], [1.917, 10.104, -15.254], [-0.004, 4.869, -14.734], [5.936, 2.466, -14.613], [2.091, 2.471, -14.628], [4.019, 4.85, -14.685], [4.019, 7.928, -14.676], [-0.01, 7.971, -14.309], [4.011, 0.698, -13.856], [8.031, 1.032, -13.698], [6.014, 5.601, -12.492], [2.022, 5.595, -12.496], [2.412, 8.309, -12.438], [5.615, 8.316, -12.434], [6.124, 10.984, -12.265], [1.905, 10.976, -12.278], [1.282, 2.864, -11.972], [6.746, 2.872, -11.956], [4.013, 2.585, -11.92], [0.003, 8.768, -11.498], [0.006, 4.819, -10.885], [4.018, 4.933, -10.544], [4.012, 11.08, -10.353], [2.735, 7.167, -10.228], [0.009, 11.324, -10.139], [5.289, 7.168, -10.228], [5.939, 1.503, -10.006], [2.097, 1.508, -10.009], [-0.001, 7.0, -9.315], [8.024, 4.331, -8.185], [4.016, 10.015, -8.092], [4.011, 4.294, -8.114], [8.03, 9.982, -8.079], [5.994, 8.52, -8.054], [2.037, 8.52, -8.053], [6.02, 2.881, -7.977], [2.002, 2.881, -7.977], [6.02, 7.095, -6.02], [6.02, 1.419, -6.02], [2.007, 7.095, -6.02], [2.007, 1.419, -6.02], [0.0, 0.0, -6.02], [0.0, 5.676, -6.02], [4.013, 0.0, -6.02], [4.013, 5.676, -6.02], [0.0, 9.932, -4.013], [0.0, 4.257, -4.013], [4.013, 9.932, -4.013], [4.013, 4.257, -4.013], [2.007, 2.838, -4.013], [2.007, 8.514, -4.013], [6.02, 2.838, -4.013], [6.02, 8.514, -4.013], [2.007, 1.419, -2.007], [2.007, 7.095, -2.007], [6.02, 1.419, -2.007], [6.02, 7.095, -2.007], [4.013, 5.676, -2.007], [4.013, 0.0, -2.007], [0.0, 5.676, -2.007], [0.0, 0.0, -2.007], [4.013, 4.257, 0.0], [4.013, 9.932, 0.0], [0.0, 4.257, 0.0], [0.0, 9.932, 0.0], [6.02, 8.514, 0.0], [6.02, 2.838, 0.0], [2.007, 8.514, 0.0], [2.007, 2.838, 0.0], [6.02, 7.095, 2.007], [6.02, 1.419, 2.007], [2.007, 7.095, 2.007], [2.007, 1.419, 2.007], [0.0, 0.0, 2.007], [0.0, 5.676, 2.007], [4.013, 0.0, 2.007], [4.013, 5.676, 2.007], [0.0, 9.932, 4.013], [0.0, 4.257, 4.013], [4.013, 9.932, 4.013], [4.013, 4.257, 4.013], [2.007, 2.838, 4.013], [2.007, 8.514, 4.013], [6.02, 2.838, 4.013], [6.02, 8.514, 4.013], [2.007, 1.419, 6.02], [2.007, 7.095, 6.02], [6.02, 1.419, 6.02], [6.02, 7.095, 6.02], [4.013, 5.676, 6.02], [4.013, 0.0, 6.02], [0.0, 5.676, 6.02], [0.0, 0.0, 6.02], [6.03, 8.578, 7.972], [1.973, 8.573, 7.975], [6.009, 2.823, 8.023], [2.031, 2.815, 8.043], [4.021, 4.248, 8.026], [0.016, 4.216, 8.033], [3.992, 9.988, 8.108], [8.013, 10.07, 8.156], [6.094, 7.043, 9.887], [2.069, 7.086, 9.917], [5.874, 1.435, 10.059], [4.052, 5.529, 10.129], [2.022, 1.467, 10.121], [0.069, 5.501, 10.156], [3.95, 11.233, 10.27], [8.007, -0.007, 10.376], [7.889, 2.937, 11.394], [6.186, 8.894, 11.554], [2.127, 8.964, 11.566], [4.898, 3.071, 11.831], [6.062, 5.654, 12.319], [2.162, 5.599, 12.347], [2.315, 2.746, 12.405], [4.119, 7.612, 12.719], [0.14, 7.536, 12.735], [4.242, 10.291, 12.881], [0.136, 10.275, 12.934], [6.464, 3.201, 13.787], [3.98, 2.375, 14.589], [6.169, 8.126, 14.625], [2.157, 8.108, 14.626], [0.763, 2.31, 14.635], [2.265, 11.153, 14.919], [6.216, 0.018, 14.879], [4.14, 5.64, 14.89], [0.263, 5.635, 14.933], [0.178, 10.109, 16.831], [4.282, 10.057, 16.851], [2.238, 4.296, 16.824], [6.251, 4.245, 16.64], [0.232, 1.965, 17.572], [4.231, 1.953, 17.556], [2.216, 7.745, 17.545], [6.254, 7.7, 17.545], [0.202, 4.992, 19.076], [4.275, 5.041, 18.95], [2.247, 10.826, 19.054], [6.224, 10.808, 19.08], [0.231, 8.521, 19.732], [4.233, 8.423, 19.813], [2.256, 2.735, 19.862], [6.236, 2.718, 19.829]]}, "structure_relaxed_in_r2scan": {"lattice_angstrom": [[8.027, 0.0, 0.0], [0.0, 11.351, 0.0], [0.232, -3.153, 36.636]], "species": ["Bi", "Bi", "Bi", "Zr", "Zr", "Bi", "Zr", "Zr", "Ge", "Ge", "Zr", "Zr", "Ge", "Ge", "Zr", "Zr", "Ge", "Ge", "Zr", "Ge", "Ge", "Ge", "Ge", "Ge", "Ge", "Ge", "Ge", "Ge", "Zr", "Ge", "Ge", "Ge", "Ge", "Ge", "Ge", "Ge", "Ge", "Ge", "Ge", "Ge", "Ge", "Ge", "Ge", "Ge", "Ge", "Ge", "Ge", "Ge", "Ge", "Ge", "Ge", "Ge", "Ge", "Ge", "Ge", "Ge", "Ge", "Ge", "Ge", "Ge", "Ge", "Ge", "Ge", "Ge", "Ge", "Ge", "Ge", "Ge", "Ge", "Ge", "Ge", "Ge", "Ge", "Ge", "Ge", "Ge", "Ge", "Ge", "Ge", "Ge", "Ge", "Ge", "Ge", "Ge", "Ge", "Ge", "Ge", "Ge", "Ge", "Ge", "Ge", "Ge", "Ge", "Ge", "Ge", "Ge", "Ge", "Ge", "Ge", "Ge", "Ge", "Ge", "Ge", "Ge", "Ge", "Ge", "Ge", "Ge", "Ge", "Zr", "Ge", "Ge", "Ge", "Zr", "Zr", "Ge", "Ge", "Ge", "Zr", "Zr", "Ge", "Zr", "Zr", "Zr", "Zr", "Bi", "Bi", "Bi", "Bi", "Zr", "Zr", "Zr", "Zr", "Bi", "Bi", "Bi", "Bi", "Bi", "Bi", "Bi", "Bi", "Zr", "Zr", "Zr", "Zr"], "cartesian_positions_angstrom": [[6.025, 10.142, -15.204], [1.964, 10.134, -15.215], [-0.006, 4.806, -14.786], [5.959, 2.328, -14.675], [2.057, 2.33, -14.689], [4.009, 4.679, -14.733], [3.996, 7.78, -14.801], [-0.018, 7.938, -14.478], [4.005, 0.657, -13.837], [8.022, 0.959, -13.652], [6.01, 5.605, -12.572], [2.01, 5.606, -12.571], [2.499, 8.31, -12.557], [5.494, 8.312, -12.57], [6.122, 10.917, -12.252], [1.898, 10.919, -12.258], [1.328, 2.841, -12.022], [6.697, 2.841, -12.013], [4.013, 2.541, -11.922], [-0.017, 8.493, -11.696], [-0.003, 4.711, -11.031], [4.012, 4.887, -10.595], [4.01, 11.141, -10.292], [2.717, 7.156, -10.3], [0.004, 11.274, -10.115], [5.298, 7.155, -10.308], [6.016, 1.462, -9.975], [2.016, 1.467, -9.978], [-0.011, 6.822, -9.493], [8.027, 4.332, -8.14], [4.012, 9.964, -8.07], [4.013, 4.292, -8.134], [8.024, 9.953, -8.055], [6.018, 8.475, -8.09], [2.004, 8.474, -8.09], [6.027, 2.89, -7.968], [2.0, 2.891, -7.969], [6.02, 7.095, -6.02], [6.02, 1.419, -6.02], [2.007, 7.095, -6.02], [2.007, 1.419, -6.02], [0.0, 0.0, -6.02], [0.0, 5.676, -6.02], [4.013, 0.0, -6.02], [4.013, 5.676, -6.02], [0.0, 9.932, -4.013], [0.0, 4.257, -4.013], [4.013, 9.932, -4.013], [4.013, 4.257, -4.013], [2.007, 2.838, -4.013], [2.007, 8.514, -4.013], [6.02, 2.838, -4.013], [6.02, 8.514, -4.013], [2.007, 1.419, -2.007], [2.007, 7.095, -2.007], [6.02, 1.419, -2.007], [6.02, 7.095, -2.007], [4.013, 5.676, -2.007], [4.013, 0.0, -2.007], [0.0, 5.676, -2.007], [0.0, 0.0, -2.007], [4.013, 4.257, 0.0], [4.013, 9.932, 0.0], [0.0, 4.257, 0.0], [0.0, 9.932, 0.0], [6.02, 8.514, 0.0], [6.02, 2.838, 0.0], [2.007, 8.514, 0.0], [2.007, 2.838, 0.0], [6.02, 7.095, 2.007], [6.02, 1.419, 2.007], [2.007, 7.095, 2.007], [2.007, 1.419, 2.007], [0.0, 0.0, 2.007], [0.0, 5.676, 2.007], [4.013, 0.0, 2.007], [4.013, 5.676, 2.007], [0.0, 9.932, 4.013], [0.0, 4.257, 4.013], [4.013, 9.932, 4.013], [4.013, 4.257, 4.013], [2.007, 2.838, 4.013], [2.007, 8.514, 4.013], [6.02, 2.838, 4.013], [6.02, 8.514, 4.013], [2.007, 1.419, 6.02], [2.007, 7.095, 6.02], [6.02, 1.419, 6.02], [6.02, 7.095, 6.02], [4.013, 5.676, 6.02], [4.013, 0.0, 6.02], [0.0, 5.676, 6.02], [0.0, 0.0, 6.02], [6.034, 8.559, 7.984], [1.974, 8.564, 7.976], [6.024, 2.84, 8.003], [2.038, 2.835, 8.015], [4.032, 4.263, 8.038], [0.026, 4.234, 8.03], [3.996, 9.963, 8.088], [8.013, 10.05, 8.138], [6.091, 7.003, 9.878], [2.053, 7.06, 9.905], [5.898, 1.386, 9.98], [4.032, 5.518, 10.163], [2.048, 1.447, 10.045], [0.083, 5.436, 10.21], [3.964, 11.216, 10.23], [8.022, -0.061, 10.359], [7.922, 2.786, 11.37], [6.181, 8.839, 11.592], [2.106, 8.903, 11.579], [5.012, 2.998, 11.794], [6.016, 5.648, 12.301], [2.14, 5.578, 12.358], [2.389, 2.704, 12.33], [4.101, 7.588, 12.751], [0.122, 7.493, 12.783], [4.211, 10.284, 12.837], [0.154, 10.261, 12.922], [6.494, 3.062, 13.779], [3.995, 2.34, 14.542], [6.142, 8.029, 14.665], [2.13, 8.058, 14.659], [0.864, 2.285, 14.535], [2.255, 11.086, 14.927], [6.194, -0.088, 14.849], [4.16, 5.53, 14.848], [0.234, 5.5, 14.882], [0.163, 9.995, 16.811], [4.269, 9.952, 16.817], [2.234, 4.289, 16.787], [6.264, 4.239, 16.696], [0.241, 1.955, 17.51], [4.236, 1.947, 17.521], [2.205, 7.642, 17.538], [6.238, 7.612, 17.549], [0.217, 4.994, 19.062], [4.263, 4.997, 18.924], [2.222, 10.765, 19.014], [6.23, 10.77, 19.041], [0.207, 8.456, 19.706], [4.228, 8.424, 19.747], [2.238, 2.676, 19.828], [6.248, 2.663, 19.811]]}}], "notes_on_the_results": {"notes": ["at electron barriers under 0.28 eV the Fermi level is inside r²SCAN's own conduction band, whose electrons may hold the barrier up", "in its cell the two crystals have mixed, so the interface isn't abrupt: the barrier there is that of the mixed layer found, and not of the contact's own crystal and face, and the interface energy includes the heat of that reaction, as far as this thin cell and short search let it go", "the search could add or remove atoms at the chemical potentials given, as if from a reservoir, and the interface energy includes what that gained; had the two crystals been their only source, with pure elements left over, the same cells would give 0.59 J/m², or less if those elements reacted in turn"]}, "run_times": ["structure search with the learned potential PET-MAD (145 atoms): 713 s on 16 vCPUs (AMD EPYC).", "r²SCAN relaxation in our DFT code (145 atoms): 429 s on 16 vCPUs (AMD EPYC).", "r²SCAN single point in our DFT code (145 atoms): 788 s on 16 vCPUs (AMD EPYC)."]}